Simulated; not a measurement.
{"formula": "Ca2CuZn3", "space_group": "Fmmm", "property": "orbital make-up of the electronic states", "method": {"name": "r²SCAN, with Löwdin's projections of the states", "program": "our DFT code", "known_error": "In our tests on 61 crystals, our DFT code and VASP agreed within 0.05 eV on a centre and 1 point on a share nine times in ten, but another choice of orbitals often changes a share by 10 to 60% of itself, and typically moves a centre by 0.1 eV, or by 0.3 for an early metal's d and 0.7 for a metal's p."}, "notes": ["Our DFT code projects the states on free atoms' orbitals, made orthogonal by Löwdin's method, and our own script averages over energy, so counts and shares are approximate.", "A shell's centre is the mean energy of the middle 80% of its filled states, over all its element's atoms, and its marks are the means around their 10% and 90% points. Its count includes its share of the bonds, so a formally empty shell has one too.", "In our tests against measurement (in arXiv:1505.05245 and arXiv:2007.11150), r²SCAN put the d states of Zn and Cd 1.6 to 3.2 eV too high.", "Energies are from the Fermi level, and states are counted down to −12 eV, or −17 for Zn 3d. A shell may have gaps between its marks, so its centre is a mean and needn't be a level. Weight in a distant band can pull a mark far out, and the centre too.", "Densities of states are of both spins, and are converged to about 5%, except beside narrow peaks and in dips. Those at the Fermi level are averaged over about 0.1 eV, so beside a steep edge they take in its tail.", "The empty d shell of Ca is projected on for the shares, and not for the counts.", "The d shell of Ca is wide enough to take in part of the neighbours' states, so its weight at the Fermi level can be too high."], "caution": "Some of these results are doubtful; see the notes after them.", "values": {"filled_shells": {"Cu 3d": {"electrons_per_atom": 9.9, "centre_eV": -2.93, "lower_mark_eV": -3.3, "upper_mark_eV": -2.6}, "Zn 3d": {"electrons_per_atom": 10.0, "centre_eV": -7.39, "lower_mark_eV": -7.7, "upper_mark_eV": -7.1}}, "states_at_the_fermi_level_per_eV_per_atom": 0.52, "mean_states_per_eV_per_atom_in_ranges_from_the_fermi_level": {"−1.5 to 0 eV": 0.41, "−0.3 to 0 eV": 0.53, "0 to 0.3 eV": 0.53, "0 to 1.5 eV": 0.53}, "shares_at_the_fermi_level_percent": {"Ca 3d": 37, "Cu 3d": 2, "Zn 3d": 1, "the rest": 61}, "states_at_the_fermi_level_per_eV_per_atom_of_its_element": {"Ca 3d": 0.57, "Cu 3d": 0.064, "Zn 3d": 0.006}}, "structure": {"cell": {"a": 7.772, "b": 8.69, "c": 15.018}, "sites": [["Ca", "8f", 0.25, 0.25, 0.25], ["Ca", "8g", 0.2468, 0, 0], ["Cu", "8i", 0, 0, 0.1665], ["Zn", "8i", 0, 0, 0.331], ["Zn", "16m", 0, 0.2467, 0.0847]], "relaxed_in": "r²SCAN", "starting_structure": "a calculated one from the Alexandria database"}, "ground_state": {"method": "r²SCAN", "program": "our DFT code", "energy_above_hull_meV_per_atom": 39, "magnetic_order": "none"}, "notes_on_the_results": {"notes": ["Within 1.5 eV of the Fermi level the density of states, per eV and atom and averaged over about 0.1 eV, is highest (0.68) at +0.35 eV. Within 1.5 eV of the Fermi level it is lowest (0.27) at −1.40 eV.", "The rest of the states lies in shells that aren't named, such as most elements' outer s, or in no orbital, as between the atoms. At the Fermi level it is so large that the named shells are a poor description. Most metals' empty p shells aren't projected on, so their neighbours' counts and shares take in part of that weight."]}, "run_times": {"this_property": ["Our DFT code, r²SCAN single point with density of states, 2 runs (12 atoms, 7×7×7 k-mesh, 12×12×12 k-mesh for the density of states): 33 to 35 s each on 16 vCPUs (AMD EPYC).", "Of these, the runs added for the analysis of the shells (methods run: r²SCAN) used 9.3 vCPU-minutes.", "Of these, the runs added for the analysis of the Fermi level (methods run: r²SCAN) used 8.8 vCPU-minutes.", "A calculation may also rest on runs that weren't added for it."]}}